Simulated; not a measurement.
{"formula": "Mg3Cu5", "space_group": "P4/mmm", "property": "relaxed structure and formation energy", "method": {"name": "r²SCAN", "program": "dft", "known_error": "On alloys and other crystals with few anions or none in our tests, it missed measured formation enthalpies by 0.05 eV per atom and volumes by 1.5% on average. Its competing phases and elements may have used any of our builds. Put on one zero, their energies agreed within 0.13 meV per atom in nine of ten, but about one magnetic run in fifty ended in another state."}, "notes": ["A learned potential took the relaxation's first steps, and DFT finished it. No distortion of lower symmetry was looked for, except any that an order of spins or orbitals brings, so the crystal may be unstable against one.", "The hull is built from a list of measured and predicted phases of these elements, in the same method. Most of those were relaxed by a learned potential and then loosely by DFT, which in a few left the potential's cell as it was.", "In our tests the cohesive energies of 22 transition metals missed by 0.4 eV per atom on average, and a compound carries its elements' errors in proportion.", "The states at the Fermi level are averaged over about 0.1 eV.", "A label such as Mg1 counts that element's sites, in the structure's order.", "The formation energy is relative to hcp Mg and fcc Cu.", "Our list of phases has no other structure of this formula, so none was compared."], "structure": {"cell": {"a": 3.073, "c": 12.015}, "sites": [["Mg", "1a", 0, 0, 0], ["Mg", "2h", 0.5, 0.5, 0.3671], ["Cu", "1b", 0, 0, 0.5], ["Cu", "2g", 0, 0, 0.2339], ["Cu", "2h", 0.5, 0.5, 0.1341]], "relaxed_in": "r²SCAN", "before_relaxation": {"source": "a calculated one from the Open Quantum Materials Database", "space_group": "P4/mmm", "cell": {"a": 3.118, "c": 11.865}, "sites": [["Mg", "1a", 0, 0, 0], ["Mg", "2h", 0.5, 0.5, 0.3677], ["Cu", "1b", 0, 0, 0.5], ["Cu", "2g", 0, 0, 0.2362], ["Cu", "2h", 0.5, 0.5, 0.1329]]}}, "values": {"formation_energy_eV_per_atom": -0.034, "energy_above_hull_meV_per_atom": 88, "cohesive_energy_eV_per_atom": 3.11, "band_gap_eV": 0.0, "states_at_fermi_level_per_eV_per_atom": 0.29, "unenhanced_sommerfeld_coefficient_mJ_per_K2_per_mol_of_atoms": 0.69, "density_g_per_cm3": 5.72, "volume_Å3_per_atom": 14.18, "magnetic_order": "none", "dimensions_of_bonding": 3, "is_polar": false, "nearest_neighbours_Å": {"Cu–Cu": 2.48, "Mg–Cu": 2.7}, "neighbours": {"Mg1": "10 Cu (8 at 2.70 and 2 at 2.81 Å) and 4 Mg at 3.07 Å", "Mg2": "9 Cu (8 at 2.70 and 1 at 2.80 Å) and 4 Mg at 3.07 Å", "Cu1": "8 Mg at 2.70 Å and 4 Cu at 3.07 Å", "Cu2": "4 Cu at 2.48 Å and 5 Mg (4 at 2.70 and 1 at 2.81 Å)", "Cu3": "4 Cu at 2.48 Å and 5 Mg (4 at 2.70 and 1 at 2.80 Å)"}, "lowest_mixture_of_other_formulas": [{"formula": "MgCu2", "space_group": "Fd-3m", "share_of_atoms": 0.875, "formation_energy_eV_per_atom": -0.126, "structure_is_from": "the Materials Project"}, {"formula": "Mg2Cu", "space_group": "Fddd", "share_of_atoms": 0.125, "formation_energy_eV_per_atom": -0.095, "structure_is_from": "the Materials Project"}], "energy_above_that_mixture_meV_per_atom": 88}, "notes_on_the_results": {"notes": ["No lower state came from starting with parallel spins."]}, "run_times": {"relaxation_and_ground_state": ["The learned potential PET-MAD, first guess at the structure, which DFT may not use (8 atoms): 11 s on 4 vCPUs (AMD EPYC).", "r²SCAN single point, 5 runs (8 atoms): from 7 s (256 k-points, light settings) to 14 s (768 k-points) on 4 vCPUs (AMD EPYC), summing to 52 s.", "r²SCAN relaxation (8 atoms, 324 k-points, 6 steps): 19 s on 4 vCPUs (AMD EPYC).", "r²SCAN single point with band energies (8 atoms, 392 k-points, bands at 196 k-points): 18 s on 4 vCPUs (AMD EPYC).", "Together these used 6.7 vCPU-minutes."]}}